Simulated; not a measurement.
{"formula": "NaInGa2Cl8", "space_group": "P-3", "property": "electric field gradients and quadrupole couplings", "method": {"name": "r²SCAN+rVV10", "program": "dft", "known_error": "In our tests on 74 crystals, 83 quadrupole couplings of various elements lay typically 10% from the measured ones, and within 25% four times in five, though small ones can be far off."}, "notes": ["The gradients are for atoms at rest. Vzz is the tensor's principal value of largest size. A coupling is the size of eQVzz/h, for the isotope's tabulated quadrupole moment Q (Stone, IAEA, INDC(NDS)-0833, 2021). A site's number counts its element's sites in the structure's order.", "Spin–orbit coupling is left out, which can move the gradients at and beside In. In our tests it moved some heavy elements' by next to nothing, and Bi's in Bi₂Se₃ by over half.", "The remaining notes are on the crystal's structure and ground state.", "The gap of a halide in r²SCAN+rVV10 is typically 25 to 35% too narrow, by our tests."], "structure": {"cell": {"a": 6.297, "c": 9.238}, "sites": [["Na", "1a", 0, 0, 0], ["In", "1b", 0, 0, 0.5], ["Ga", "2d", "1/3", "2/3", 0.2594], ["Cl", "2d", "1/3", "2/3", 0.4952], ["Cl", "6g", 0.001, 0.339, 0.187]], "relaxed_in": "r²SCAN+rVV10", "starting_structure": "a calculated one from the Alexandria database"}, "values": {"sites": {"Na": {"Vzz_1e21_V_per_m2": -0.24, "asymmetry": 0.0, "isotope": "23Na", "quadrupole_coupling_size_MHz": 0.601, "highest_NQR_line_MHz": 0.301}, "In": {"Vzz_1e21_V_per_m2": -0.055, "asymmetry": 0.0, "isotope": "115In", "quadrupole_coupling_size_MHz": 1.02, "highest_NQR_line_MHz": 0.17}, "Ga": {"Vzz_1e21_V_per_m2": -0.23, "asymmetry": 0.0, "isotope": "69Ga", "quadrupole_coupling_size_MHz": 0.943, "highest_NQR_line_MHz": 0.472}, "Cl1": {"Vzz_1e21_V_per_m2": 15.9, "asymmetry": 0.0, "Vzz_axis": "along c (towards a neighbouring Ga)", "isotope": "35Cl", "quadrupole_coupling_size_MHz": 31.4, "highest_NQR_line_MHz": 15.7}, "Cl2": {"Vzz_1e21_V_per_m2": 16.7, "asymmetry": 0.07, "Vzz_axis": "towards a neighbouring Ga", "isotope": "35Cl", "quadrupole_coupling_size_MHz": 33.0, "highest_NQR_line_MHz": 16.5}}}, "ground_state": {"method": "r²SCAN+rVV10", "program": "dft", "energy_above_hull_meV_per_atom": 5, "magnetic_order": "none"}, "notes_on_the_results": {"notes": ["By Löwdin's projections, Cl1's p orbital along the axis of Vzz holds 1.62 electrons, and the two across it 1.88 each on average; Cl2's p orbital along the axis of Vzz holds 1.63 electrons, and the two across it 1.91 each on average. These counts move charge from anions to cations, so they compare only between sites with like neighbours, and to about 0.03 electron. In our tests such counts followed large changes of a gradient, but not always those of about 10%."]}, "run_times": {"this_property": ["r²SCAN+rVV10 single point with electric field gradients (12 atoms, 150 k-points): 9 s on 16 vCPUs (Intel Xeon).", "r²SCAN+rVV10 single point (12 atoms, 150 k-points): 8 s on 16 vCPUs (Intel Xeon).", "Together these used 4.5 vCPU-minutes."]}}